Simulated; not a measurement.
{"formula": "Ba3Sr2CaTe6", "space_group": "C2/m", "property": "Seebeck coefficient against doping and temperature", "of": {"carriers": "electrons"}, "method": {"name": "Boltzmann equation at a constant relaxation time, on r²SCAN's bands with spin–orbit coupling and without rVV10", "program": "The DFT code and BoltzTraP2 26.3.1", "known_error": "In our only tests with gaps over 1 eV in r²SCAN, on three oxides and TiCoSb, whose gaps reach 2.2 eV, it fell short of all 14 measured coefficients, typically by a third. Our checks add no k-points between the lines that a note describes, so a value can occasionally be off by several times what they show, above all where many bands cross near an edge, as in a supercell."}, "notes": ["Each mass is that of one parabolic band with as many electrons and the same conductivity or Seebeck coefficient.", "The values without an axis are for grains of all orientations side by side. In so low a symmetry the axes are the conductivity's principal ones, which are found anew at each doping and temperature.", "While one sign of carrier conducts, the coefficient depends on how the relaxation time changes with energy, and not on its length. The second set of values has scattering in proportion to the density of states, which in doped crystals missed measurements by more, nearly always falling short, and sometimes had the wrong sign.", "The highest power factor is sought among the dopings of 10¹⁷ to 10²¹ per cm³ that give the coefficient the carriers' own sign, and leave the Fermi level within 0.5 eV of the gap.", "Doping only moves the Fermi level in the static crystal's bands, which is crude at 10²¹ per cm³. Phonon drag and polarons are left out, and whether the crystal can be so doped or so heated isn't calculated.", "The remaining notes are on the crystal's structure and ground state.", "The gap in r²SCAN+rVV10 is typically 20 to 30% too narrow, by our tests.", "With spin–orbit coupling a gap in r²SCAN+rVV10 is usually too narrow, so it needn't be nearer the real one than the gap without."], "structure": {"cell": {"a": 20.933, "b": 4.799, "c": 9.611, "beta": 103.37}, "sites": [["Ba", "2a", 0, 0, 0], ["Ba", "4i", 0.3326, 0, 0.6656], ["Sr", "4i", 0.3344, 0, 0.1681], ["Ca", "2c", 0, 0, 0.5], ["Te", "4i", 0.1603, 0, 0.5886], ["Te", "4i", 0.1697, 0, 0.0762], ["Te", "4i", 0.4979, 0, 0.266]], "relaxed_in": "r²SCAN+rVV10", "starting_structure": "a calculated one from the Alexandria database"}, "values": {"net_doping_per_cm3": [1e+18, 1e+19, 1e+20, 1e+21], "seebeck_coefficient_microvolt_per_K": {"300 K": [-486, -291, -119, -29], "600 K": [-577, -380, -191, -58], "900 K": [-630, -432, -239, -84]}, "seebeck_coefficient_with_scattering_by_density_of_states_microvolt_per_K": {"300 K": [-441, -247, -85, -15], "600 K": [-530, -333, -150, -32], "900 K": [-581, -384, -193, -51]}, "seebeck_coefficient_by_axis_microvolt_per_K": {"best conducting": {"300 K": [null, null, -119, -29], "600 K": [-578, -380, -192, -57], "900 K": [-631, -433, -240, -87]}, "second": {"300 K": [-486, -291, -119, -29], "600 K": [-576, -378, -192, -60], "900 K": [-632, -434, -241, -83]}, "third": {"300 K": [-487, -292, -119, -27], "600 K": [-578, -380, -190, -56], "900 K": [-626, -428, -235, -83]}}, "conductivity_over_relaxation_time_1e18_per_ohm_m_s": {"300 K": [0.075, 0.74, 7.2, 61], "600 K": [0.072, 0.72, 7.1, 62], "900 K": [0.069, 0.69, 6.8, 61]}, "conductivity_over_relaxation_time_by_axis_1e18_per_ohm_m_s": {"best conducting": {"300 K": [null, null, 7.3, 65], "600 K": [0.072, 0.72, 7.1, 64], "900 K": [0.07, 0.7, 6.9, 64]}, "second": {"300 K": [0.075, 0.75, 7.2, 64], "600 K": [0.072, 0.72, 7.1, 64], "900 K": [0.07, 0.7, 6.9, 63]}, "third": {"300 K": [0.074, 0.74, 7.2, 54], "600 K": [0.072, 0.72, 7.1, 56], "900 K": [0.069, 0.69, 6.7, 56]}}, "undoped_seebeck_coefficient_microvolt_per_K": {"900 K": -306}, "undoped_seebeck_coefficient_with_scattering_by_density_of_states_microvolt_per_K": {"900 K": -255}, "undoped_seebeck_coefficient_by_axis_microvolt_per_K": {"best conducting": {"900 K": -309}, "second": {"900 K": -306}, "third": {"900 K": -302}}, "undoped_conductivity_over_relaxation_time_1e18_per_ohm_m_s": {"900 K": 0.00025}, "undoped_conductivity_over_relaxation_time_by_axis_1e18_per_ohm_m_s": {"best conducting": {"900 K": 0.00025}, "second": {"900 K": 0.00025}, "third": {"900 K": 0.00025}}, "undoped_carriers_of_each_sign_per_cm3": {"900 K": 2300000000000000.0}, "fermi_level_above_the_conduction_band_bottom_eV": {"300 K": [-0.08, -0.02, 0.07, 0.36], "600 K": [-0.22, -0.1, 0.05, 0.35], "900 K": [-0.38, -0.2, 0.0, 0.34]}, "conductivity_mass_in_electron_masses": {"300 K": [0.38, 0.38, 0.39, 0.46], "600 K": [0.39, 0.39, 0.4, 0.46], "900 K": [0.41, 0.41, 0.41, 0.46]}, "seebeck_mass_in_electron_masses": {"300 K": [0.95, 0.95, 0.96, 0.96], "600 K": [0.96, 0.96, 0.96, 0.98], "900 K": [0.96, 0.96, 0.96, 0.98]}, "highest_power_factor_over_relaxation_time_1e10_W_per_m_K2_s": {"300 K": 10, "600 K": 28, "900 K": 48}, "doping_at_that_power_factor_per_cm3": {"300 K": 9e+19, "600 K": 2e+20, "900 K": 4e+20}, "seebeck_coefficient_at_that_power_factor_microvolt_per_K": {"300 K": -128, "600 K": -142, "900 K": -144}, "gap_of_these_bands_eV": 1.68}, "ground_state": {"method": "r²SCAN+rVV10", "program": "dft", "energy_above_hull_meV_per_atom": 17, "magnetic_order": "none"}, "notes_on_the_results": {"notes": ["The bands have a gap of 1.68 eV, against a gap of 1.93 eV without spin–orbit coupling.", "Within 0.3 eV of their bottom, the conduction bands have minima at the zone-boundary point k = (1, 0, 0) (one valley), at the zone-boundary point k = (0.5, 0.5, 0) (2 valleys) and at Γ (one valley, 0.29 eV higher). Here k is in the reciprocal axes of the conventional cell. Valleys with a barrier of under 15 meV between them count as one. Where two bands cross, the interpolation can make the crossing look like a valley.", "The sums count the calculated bands' states within 1.2 eV of the band edges, with BoltzTraP2's limit on the Fermi function's argument (fd._FD_XMAX) set to 60. For the second set, our script finds the mean squared velocity at each energy in bins of 0.005 meV, on up to eight randomly shifted k-meshes.", "BoltzTraP2 interpolated the bands from 1,468 k-points that symmetry leaves distinct, and misses further points near the edges by about 1 meV. The crystal's lattice planes lie up to 10.2 Å apart, so each k-point near a band edge was put on a line of 16 across the zone, at right angles to those planes. As a check, the sums were repeated with lines of half as many, and with a Fourier series that is smoother from one line to the next, each time with other random shifts. That changes the given tables of Seebeck coefficients and conductivities by 4% or less, with a coefficient's size taken as at least 86 μV/K and at most 500. Any that it changes by over 5%, or doesn't give, is null, as is an axis's coefficient wherever its conductivity is. So is any mass or power factor that rests on one, or itself changes by over 10%, or whose best doping isn't settled.", "The undoped values hang on the gap, and the coefficient above all on the assumption that electrons and holes have the same relaxation time. At 900 K they hold only for a perfect crystal, since a real one's defects can outnumber so few carriers. At 300 and 600 K so few carriers cross the gap that they aren't given."]}, "run_times": {"this_property": ["r²SCAN single point, 2 runs (12 atoms): 14 s (24 k-points) and 36 s (96 k-points) on 4 vCPUs (AMD EPYC).", "r²SCAN single point with band energies, 2 runs (12 atoms, 24 k-points): 13 s (bands at 44 k-points) and 17 s (bands at 74 k-points) on 16 vCPUs (AMD EPYC).", "r²SCAN single point with band energies (12 atoms, 24 k-points, bands at 11 k-points): 19 s on 4 vCPUs (AMD EPYC).", "r²SCAN+SOC single point with band energies, 4 runs (12 atoms, 24 k-points): from 34 s (bands at 33 k-points) to 3.1 min (bands at 128 k-points) on 16 vCPUs (Intel Xeon), summing to 8.8 min.", "r²SCAN+SOC single point with band energies, 5 runs (12 atoms, 24 k-points): from 4.6 min (bands at 214 k-points) to 6.3 min (bands at 213 k-points) on 16 vCPUs (Intel Xeon), summing to 26 min.", "BoltzTraP2, band interpolation and Boltzmann transport, 3 runs (12 atoms, 14 bands): from 17 s (742 irreducible k-points) to 28 s (1,468 irreducible k-points) on 4 vCPUs (AMD EPYC), summing to 70 s.", "BoltzTraP2, band interpolation and search for valleys (12 atoms, 14 bands, 407 irreducible k-points): 4 s on 4 vCPUs (Intel Xeon).", "Together these used 9.6 vCPU-hours."]}}